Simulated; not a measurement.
{"material": "CuAu(101) on KCl(001) (rock salt structure)", "family": "metal films on oxides and halides", "design": {"metal": "CuAu(101)", "substrate": "KCl(001)"}, "interface": "CuAu(101) on KCl(001) (rock salt structure)", "metal_structure": "L1₀", "model": "A clean film on a clean face, at 0 K. It is strained to a common cell with at least six of its atoms to a layer, and never to a smaller one or a multiple of that, even where the two lattices match, so it usually meets the face at many different sites. The work of adhesion is the work to part them, or twice the metal's surface energy if that is less. The contact angle follows from it by the Young–Dupré equation.", "method": "r²SCAN+rVV10 with PAW at 450 eV, in the DFT code. The learned potential PET-MAD searched for the face's reconstruction and the film's placing, and DFT relaxed the lowest that it found, with the ceramic's lower half held and the film's outer layers rigid. There is no dipole correction. Each material's crystal and surface energy, and an insulator's band edges, were calculated once beforehand, and aren't among this design's timed runs.", "check_against_measurements": {"summary": "The work of adhesion was compared with published wetting, mostly read at second hand (Harding 1970, Ogino 1973, Li 1992, Gladkikh 2015, and others). Nearly all is of liquid drops, whose works were divided by 0.78, the median ratio of the liquids' measured tensions to the calculated surface energies. On 46 pairs, changes were 0.73 J/m² off, against 0.84 for predicting none, but changes of substrate alone were no better than predicting none, and Fe, Co and Ni on silica came out about 1 J/m² too low. So the least change is supported only for a change of metal. A single contact angle, fitted to all pairs, does better, at 0.60. Pairs that reacted in the laboratory were left out, though some are allowed here, such as Ti on MgO. The angle was not scored, and the height and the barrier are unchecked. Three pairs that were found later, on Y₂O₃ and BaTiO₃, were missed by 0.4 to 0.6 J/m², and leave those figures nearly as they are. Only 16 of the listed crystals were compared, so the rest are unchecked, as are films of Sb, Bi and compounds.", "properties": {"work of adhesion": {"bar": "missed, with an error in a change of 0.73 J/m² where at most 0.45 was allowed, and 73% of signs right where 80% were needed", "least_change_taken_as_resolved": "0.8 J/m²"}}, "failed": {"a work of adhesion's change between two substrates": "an error in a change of 0.68 J/m², against a bar of 0.45 and 0.60 for predicting no change"}}, "warnings": ["The film is perfectly ordered, and none of its elements is let gather at a face. Its contact angle is only formal."], "work_of_adhesion_J_per_m2": 0.45, "work_to_part_J_per_m2": 0.45, "work_to_part_before_sides_relax_J_per_m2": 0.54, "work_to_part_by_PET_MAD_J_per_m2": 0.18, "given_back_as_sides_relax_J_per_m2": {"film": 0.06, "ceramic": 0.03}, "contact_angle_degrees": 133, "metal_surface_energy_J_per_m2": 1.41, "ceramic_surface_energy_mean_of_both_faces_J_per_m2": 0.21, "first_layer_above_highest_ceramic_atom_angstrom": 2.79, "first_layer_to_nearest_ceramic_atom": {"Au–K": {"least_angstrom": 3.29, "mean_angstrom": 3.46, "film_atoms": 3, "film_atoms_near_the_least": 2, "near_means_within_angstrom": 0.35}, "Au–Cl": {"least_angstrom": 3.87, "mean_angstrom": 3.9, "film_atoms": 3, "film_atoms_near_the_least": 3, "near_means_within_angstrom": 0.35}, "Cu–K": {"least_angstrom": 3.84, "mean_angstrom": 3.96, "film_atoms": 3, "film_atoms_near_the_least": 3, "near_means_within_angstrom": 0.35}, "Cu–Cl": {"least_angstrom": 2.52, "mean_angstrom": 3.18, "film_atoms": 3, "film_atoms_near_the_least": 1, "near_means_within_angstrom": 0.35}}, "in_the_top_angstrom_of_a_cell_of_the_bare_face": "1 Cl and 1 K", "area_angstrom2": 38.9, "film_principal_strains": [0.033, -0.0281], "angle_as_laid_between_film_shortest_in_plane_bond_and_face_shortest_repeat_degrees": 33.7, "k_mesh": [6, 3, 1], "electron_barrier_with_HSE06_edges_eV": 2.88, "ceramic_HSE06_gap_on_its_mesh_eV": 6.6, "barrier_range_over_the_middle_atoms_eV": 0.31, "barrier_definition": "The bulk's HSE06 conduction edge, lined up on the electrostatic potential at the slab's middle atoms, less the slab's r²SCAN+rVV10 Fermi level. The range is the span of those atoms' line-ups. That span is between single sites of a thin, relaxed slab, and isn't the mean's error. In 173 test designs the innermost atoms alone moved the mean by at most about 0.25 eV.", "bulk_HSE06_and_r2SCAN_edges_seconds_on_16_CPUs": 6, "crystals": ["CuAu is indexed in P4/mmm, with a = 2.845 Å, c = 3.533 Å, as DFT relaxed it. It started from the Crystallography Open Database's entry 9004223, which PET-MAD relaxed first."], "structure_relaxed_by_PET_MAD": {"cell_angstrom": [[4.409, 0.0, 0.0], [0.0, 8.818, 0.0], [0.0, 0.0, 27.087]], "elements": ["K", "K", "Cl", "Cl", "K", "K", "Cl", "Cl", "K", "K", "Cl", "Cl", "Cu", "Cu", "Cu", "Au", "Au", "Au", "Cu", "Cu", "Cu", "Au", "Au", "Au", "Cu", "Cu", "Cu", "Au", "Au", "Au", "Cu", "Cu", "Cu", "Au", "Au", "Au"], "positions_angstrom": [[2.206, 2.204, 5.518], [2.206, 6.613, 5.518], [0.0, 0.0, 5.5], [0.0, 4.409, 5.5], [0.0, 0.0, 8.635], [0.0, 4.409, 8.635], [2.204, 2.204, 8.635], [2.204, 6.613, 8.635], [2.215, 2.14, 11.787], [2.217, 6.666, 11.777], [0.007, -0.009, 11.681], [0.025, 4.422, 12.167], [4.54, 1.558, 14.977], [4.53, 4.521, 14.736], [4.54, 7.487, 14.958], [6.729, 3.04, 14.974], [6.729, 6.008, 14.982], [6.74, 8.931, 14.897], [6.643, 1.574, 17.161], [6.646, 4.523, 17.172], [6.643, 7.475, 17.165], [4.44, 3.08, 17.137], [4.441, 5.97, 17.132], [4.43, 8.931, 17.196], [4.254, 1.586, 19.371], [4.254, 4.525, 19.371], [4.254, 7.464, 19.371], [6.458, 3.055, 19.372], [6.458, 5.995, 19.372], [6.458, 8.934, 19.372], [5.988, 1.586, 21.587], [5.988, 4.525, 21.587], [5.988, 7.464, 21.587], [3.784, 3.055, 21.588], [3.784, 5.995, 21.588], [3.784, 8.934, 21.588]]}, "structure_relaxed_by_DFT": {"cell_angstrom": [[4.409, 0.0, 0.0], [0.0, 8.818, 0.0], [0.0, 0.0, 27.087]], "elements": ["K", "K", "Cl", "Cl", "K", "K", "Cl", "Cl", "K", "K", "Cl", "Cl", "Cu", "Cu", "Cu", "Au", "Au", "Au", "Cu", "Cu", "Cu", "Au", "Au", "Au", "Cu", "Cu", "Cu", "Au", "Au", "Au", "Cu", "Cu", "Cu", "Au", "Au", "Au"], "positions_angstrom": [[2.206, 2.204, 5.518], [2.206, 6.613, 5.518], [0.0, 0.0, 5.5], [0.0, 4.409, 5.5], [0.0, 0.0, 8.635], [0.0, 4.409, 8.635], [2.204, 2.204, 8.635], [2.204, 6.613, 8.635], [2.239, 2.167, 11.801], [2.24, 6.676, 11.791], [0.032, 0.008, 11.715], [0.044, 4.432, 12.12], [4.495, 1.552, 14.924], [4.487, 4.517, 14.638], [4.494, 7.488, 14.903], [6.694, 3.048, 15.01], [6.693, 5.993, 15.014], [6.697, 8.928, 14.954], [6.715, 1.574, 17.16], [6.719, 4.52, 17.188], [6.715, 7.465, 17.163], [4.5, 3.079, 17.067], [4.5, 5.962, 17.057], [4.495, 8.926, 17.142], [4.23, 1.581, 19.318], [4.23, 4.521, 19.318], [4.23, 7.46, 19.318], [6.435, 3.051, 19.319], [6.435, 5.99, 19.319], [6.435, 8.93, 19.319], [5.965, 1.581, 21.534], [5.965, 4.521, 21.534], [5.965, 7.46, 21.534], [3.76, 3.051, 21.535], [3.76, 5.99, 21.535], [3.76, 8.93, 21.535]]}, "notes_on_the_results": {"warnings": ["The ceramic's top, from which the height is taken, is at its highest Cl, and 0.35 Å above the bare face's. Of the atoms in its outer 1 Å, 1 of 2 Cl has risen by 0.35 Å. The rest have kept their heights within 0.1 Å."]}, "run_times": ["search of a film's placings with PET-MAD (36 atoms): 36 s on 16 vCPUs (AMD EPYC).", "r²SCAN+rVV10 relaxation of a slab, 5 runs (12 to 36 atoms): 21 to 109 s each on 16 vCPUs (AMD EPYC, Intel Xeon).", "r²SCAN+rVV10 levels of a slab (36 atoms): 19 s on 16 vCPUs (AMD EPYC)."]}